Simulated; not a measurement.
{"material": "amorphous Zr₁O₁.₂₂N₀.₅₂ on SiGe", "family": "amorphous insulators on silicon, germanium and other cubic channels", "design": {"channel": "SiGe", "host": "Zr", "guest": null, "share": 0.3, "nitrogen": 0.3}, "what": "one periodic stack of amorphous Zr₁O₁.₂₂N₀.₅₂ and SiGe(001), with two interfaces", "formula": "Zr45Ge44N28O64Si44", "method": "A stack is periodic, with two abrupt interfaces on SiGe(001), and has no native oxide, interlayer, hydrogen or fixed charge. The insulator has just enough extra anions to take the electrons of the faces' cut bonds. The channel is an unstrained, ordered cell of eight atoms, and not a random alloy. The insulator was melted and quenched between the faces by the learned potential PET-MAD, with every mass set to 25 u, under restraints that keep the channel whole, its back bonds free of anions, the anions apart and the film unpolarised. Then r²SCAN relaxed it for up to about eight steps at one k-point, with the channel's inner planes held, and lined up the two sides by the potentials at their atoms. The insulator's edges are medians over 6 cells of the glass alone, which PET-MAD quenched and r²SCAN relaxed. They are from PBE0 with 1/ε∞ of exact exchange, in one snapshot of PET-MAD's zero-point and 300 K vibrations. The channel's edges are HSE06's at r²SCAN's lattice, with the valence edge raised as spin–orbit coupling raises r²SCAN's. The code is our DFT code, but for the channel's lattice and spin–orbit shift and the glass's ε∞, which are VASP's.", "check_against_measurements": {"summary": "This method failed its check, against internal photoemission from one group on 12 channels and photoemission from seven groups on silicon. Between channels, a change in the insulator's conduction edge over the channel's valence edge was 0.68 eV off (root mean square), where 0.5 was allowed and predicting no change gives 0.70. A change of insulator was 0.69 eV off for electrons, against 0.64, and 0.87 for holes, against 0.92. Without silica, both were about twice as far off as predicting no change. Against internal photoemission, the conduction edges of insulators other than silica lay 0.5 eV too low on silicon, on average, and 0.5 eV too high on germanium. Barriers for holes were 0.7 eV too high on average, and Al₂O₃'s and HfO₂'s on silicon 0.9 to 2.3 eV too high. Nine of the alloy channels weren't compared, SiGe among them. The channel's gap, which the barrier for electrons subtracts, is unchecked, as are the density, the permittivity and the bonds.", "properties": {}}, "caveats": ["The potential feels no long-range field, and it sets where the ions near the interface end up, and so the interface's dipole. Melting eight pairs again in r²SCAN moved their mean barriers by up to 0.7 eV, and the standard errors leave that out.", "A stack has a gap if r²SCAN gives it over 0.3 eV at its one k-point. The others are averaged in, and the mean is unsound if they are the majority.", "By our own rule, a cell is partly crystallised if its cations' strongest Bragg peak is over half a perfect crystal's. Glassy ones have 0.15 to 0.4 of it, and some lie between.", "The hybrid's gaps of these glasses can miss those of real films by about 2 eV either way. Silica's is 9.9 eV against a measured 8.9 (Afanas'ev and Stesmans, 2000)."], "this_stack": {"electron_barrier_ev": 0.677, "hole_barrier_ev": 2.383, "r2scan_gap_at_one_k_point_ev": 0.506}, "mean_of_all_stacks": {"electron_barrier_ev": 1.036, "hole_barrier_ev": 2.025, "percent_with_a_gap": 100.0}, "partly_crystallised": false, "strongest_bragg_peak_of_the_cations": 0.262, "mean_atom_of_the_channel_faces": {"bonds_to_insulator_anions": 1.938, "bonds_to_insulator_cations": 0.0, "bonds_along_the_face": 0.0, "share_with_under_four_bonds": 0.125}, "largest_force_left_ev_angstrom": 0.1, "quench_ps": 13.8, "structure_from_learned_potential": {"lattice_angstrom": [[11.106, 0.0, 0.0], [0.0, 11.106, 0.0], [0.0, 0.0, 30.672]], "sites_fractional": [["Si", 0.9683, 0.9741, 0.4605], ["Ge", 0.265, 0.2817, 0.4435], ["Si", 0.9647, 0.4647, 0.4648], ["Ge", 0.256, 0.7699, 0.4439], ["Si", 0.4276, 0.9729, 0.4835], ["Ge", 0.741, 0.2858, 0.4558], ["Si", 0.4832, 0.4797, 0.4526], ["Ge", 0.7654, 0.7862, 0.4413], ["Si", 0.1034, 0.384, 0.4079], ["Ge", 0.3877, 0.1079, 0.4156], ["Si", 0.1025, 0.8779, 0.4078], ["Ge", 0.3834, 0.6272, 0.4074], ["Si", 0.6127, 0.3796, 0.4039], ["Ge", 0.8748, 0.1312, 0.4148], ["Si", 0.6023, 0.8926, 0.4067], ["Ge", 0.8886, 0.621, 0.4116], ["Si", 0.9981, 0.2468, 0.3636], ["Ge", 0.2467, 0.0017, 0.3655], ["Si", 0.0009, 0.7443, 0.3617], ["Ge", 0.2423, 0.5045, 0.3636], ["Si", 0.4989, 0.2399, 0.3635], ["Ge", 0.7456, 0.0066, 0.3645], ["Si", 0.5077, 0.7531, 0.3612], ["Ge", 0.7502, 0.5048, 0.3635], ["Si", 0.1223, 0.125, 0.3168], ["Ge", 0.3778, 0.375, 0.3168], ["Si", 0.1223, 0.625, 0.3168], ["Ge", 0.3778, 0.875, 0.3168], ["Si", 0.6223, 0.125, 0.3168], ["Ge", 0.8778, 0.375, 0.3168], ["Si", 0.6223, 0.625, 0.3168], ["Ge", 0.8778, 0.875, 0.3168], ["Si", 0.0027, 0.0, 0.2716], ["Ge", 0.2472, 0.25, 0.2716], ["Si", 0.0027, 0.5, 0.2716], ["Ge", 0.2472, 0.75, 0.2716], ["Si", 0.5027, 0.0, 0.2716], ["Ge", 0.7472, 0.25, 0.2716], ["Si", 0.5027, 0.5, 0.2716], ["Ge", 0.7472, 0.75, 0.2716], ["Si", 0.1223, 0.375, 0.2263], ["Ge", 0.3778, 0.125, 0.2263], ["Si", 0.1223, 0.875, 0.2263], ["Ge", 0.3778, 0.625, 0.2263], ["Si", 0.6223, 0.375, 0.2263], ["Ge", 0.8778, 0.125, 0.2263], ["Si", 0.6223, 0.875, 0.2263], ["Ge", 0.8778, 0.625, 0.2263], ["Si", 0.0027, 0.25, 0.181], ["Ge", 0.2472, 0.0, 0.181], ["Si", 0.0027, 0.75, 0.181], ["Ge", 0.2472, 0.5, 0.181], ["Si", 0.5027, 0.25, 0.181], ["Ge", 0.7472, 0.0, 0.181], ["Si", 0.5027, 0.75, 0.181], ["Ge", 0.7472, 0.5, 0.181], ["Si", 0.1223, 0.125, 0.1358], ["Ge", 0.3778, 0.375, 0.1358], ["Si", 0.1223, 0.625, 0.1358], ["Ge", 0.3778, 0.875, 0.1358], ["Si", 0.6223, 0.125, 0.1358], ["Ge", 0.8778, 0.375, 0.1358], ["Si", 0.6223, 0.625, 0.1358], ["Ge", 0.8778, 0.875, 0.1358], ["Si", 0.0038, 0.0013, 0.0908], ["Ge", 0.2515, 0.2444, 0.089], ["Si", 0.0088, 0.4974, 0.0878], ["Ge", 0.2496, 0.7486, 0.089], ["Si", 0.5071, 0.9981, 0.0883], ["Ge", 0.7514, 0.2454, 0.0894], ["Si", 0.5027, 0.5017, 0.0918], ["Ge", 0.754, 0.7438, 0.0879], ["Si", 0.1318, 0.3712, 0.0419], ["Ge", 0.3835, 0.1206, 0.0425], ["Si", 0.1287, 0.8827, 0.0463], ["Ge", 0.3795, 0.6195, 0.0425], ["Si", 0.6195, 0.3729, 0.049], ["Ge", 0.8849, 0.1236, 0.0425], ["Si", 0.6377, 0.8821, 0.0411], ["Ge", 0.8888, 0.6204, 0.0398], ["Si", 0.0284, 0.228, 0.9976], ["Ge", 0.2375, 0.0155, 0.9945], ["Si", 0.9995, 0.7754, 0.0001], ["Ge", 0.2907, 0.4593, 0.9937], ["Si", 0.4997, 0.2611, 0.0008], ["Ge", 0.7943, 0.9756, 0.9914], ["Si", 0.5462, 0.7171, 0.0097], ["Ge", 0.7277, 0.5055, 0.0006], ["Zr", 0.2529, 0.2029, 0.5466], ["O", 0.1127, 0.8605, 0.7903], ["Zr", 0.6714, 0.6042, 0.9086], ["O", 0.439, 0.0884, 0.6183], ["Zr", 0.1502, 0.0784, 0.8097], ["O", 0.9704, 0.2525, 0.5486], ["O", 0.9501, 0.1057, 0.6281], ["N", 0.3251, 0.8541, 0.4874], ["O", 0.0442, 0.4904, 0.5088], ["Zr", 0.6229, 0.7113, 0.7024], ["N", 0.4746, 0.0474, 0.704], ["O", 0.6741, 0.7809, 0.9015], ["O", 0.7432, 0.4461, 0.9454], ["O", 0.1915, 0.9929, 0.6645], ["O", 0.5415, 0.827, 0.653], ["O", 0.6426, 0.2102, 0.5952], ["O", 0.4391, 0.7772, 0.8544], ["N", 0.8514, 0.8883, 0.4785], ["O", 0.7372, 0.9311, 0.8035], ["N", 0.5844, 0.4671, 0.7916], ["O", 0.3606, 0.8486, 0.5937], ["Zr", 0.1128, 0.1914, 0.9077], ["Zr", 0.2434, 0.9143, 0.549], ["Zr", 0.6188, 0.3074, 0.7638], ["N", 0.268, 0.4669, 0.6888], ["Zr", 0.1272, 0.1525, 0.6415], ["O", 0.0797, 0.0334, 0.8792], ["Zr", 0.9849, 0.7233, 0.6042], ["N", 0.2766, 0.9434, 0.9434], ["N", 0.4074, 0.3548, 0.9732], ["O", 0.9206, 0.8379, 0.8625], ["O", 0.7638, 0.0312, 0.9387], ["O", 0.0088, 0.2671, 0.6906], ["N", 0.3571, 0.0546, 0.5254], ["O", 0.4275, 0.2612, 0.55], ["O", 0.0363, 0.7855, 0.6603], ["O", 0.2334, 0.0183, 0.7522], ["O", 0.0927, 0.5457, 0.8499], ["O", 0.925, 0.5507, 0.6669], ["O", 0.9397, 0.8759, 0.7296], ["N", 0.1591, 0.0713, 0.5805], ["O", 0.0503, 0.0122, 0.5025], ["O", 0.7947, 0.5227, 0.8655], ["N", 0.6763, 0.449, 0.5736], ["O", 0.4367, 0.3909, 0.624], ["Zr", 0.4865, 0.711, 0.6012], ["Zr", 0.3817, 0.9413, 0.6609], ["N", 0.8265, 0.4122, 0.4875], ["O", 0.9707, 0.277, 0.9504], ["Zr", 0.0172, 0.8821, 0.9117], ["N", 0.1321, 0.1331, 0.9745], ["O", 0.372, 0.3923, 0.467], ["Zr", 0.63, 0.0173, 0.7493], ["O", 0.9756, 0.5175, 0.9315], ["Zr", 0.7357, 0.5633, 0.5267], ["Zr", 0.4851, 0.4592, 0.6826], ["Zr", 0.8818, 0.385, 0.9031], ["O", 0.6414, 0.7189, 0.5667], ["Zr", 0.4578, 0.586, 0.8218], ["Zr", 0.1188, 0.5988, 0.9133], ["O", 0.2451, 0.2222, 0.6869], ["Zr", 0.5589, 0.1873, 0.6587], ["O", 0.5568, 0.5077, 0.4984], ["Zr", 0.7122, 0.8781, 0.5325], ["O", 0.6895, 0.8771, 0.7139], ["O", 0.5515, 0.0239, 0.8738], ["O", 0.8785, 0.5822, 0.5739], ["O", 0.0773, 0.8365, 0.5652], ["Zr", 0.9725, 0.0181, 0.5649], ["Zr", 0.1256, 0.8838, 0.7146], ["Zr", 0.3418, 0.8672, 0.7823], ["Zr", 0.1762, 0.3782, 0.8279], ["N", 0.3047, 0.9931, 0.8357], ["N", 0.6298, 0.6291, 0.978], ["Zr", 0.3893, 0.4, 0.9019], ["N", 0.5687, 0.9639, 0.5058], ["O", 0.3974, 0.5675, 0.5703], ["Zr", 0.7666, 0.502, 0.6361], ["Zr", 0.9119, 0.8825, 0.7978], ["N", 0.2635, 0.242, 0.8743], ["Zr", 0.5309, 0.0934, 0.5574], ["O", 0.5982, 0.5892, 0.6488], ["O", 0.5105, 0.261, 0.8892], ["O", 0.8712, 0.3519, 0.6119], ["N", 0.3358, 0.4625, 0.8401], ["N", 0.0143, 0.2942, 0.8572], ["O", 0.9667, 0.0646, 0.7992], ["Zr", 0.7826, 0.2569, 0.5532], ["Zr", 0.9193, 0.6888, 0.7101], ["O", 0.8589, 0.8746, 0.5911], ["Zr", 0.7275, 0.9177, 0.6435], ["O", 0.5182, 0.8915, 0.781], ["O", 0.7044, 0.7162, 0.4906], ["Zr", 0.8668, 0.2233, 0.8178], ["N", 0.4875, 0.2967, 0.7124], ["N", 0.9129, 0.8749, 0.9716], ["N", 0.2028, 0.2455, 0.7771], ["O", 0.7519, 0.6177, 0.7335], ["O", 0.8124, 0.374, 0.7844], ["O", 0.1233, 0.4827, 0.7698], ["Zr", 0.0155, 0.42, 0.5692], ["Zr", 0.1143, 0.6636, 0.8007], ["Zr", 0.2696, 0.4997, 0.6217], ["O", 0.6558, 0.2401, 0.5048], ["O", 0.9246, 0.6866, 0.7844], ["O", 0.0818, 0.7376, 0.9569], ["O", 0.7864, 0.7372, 0.659], ["N", 0.2569, 0.5062, 0.9373], ["N", 0.7732, 0.2394, 0.8721], ["Zr", 0.3638, 0.1693, 0.7391], ["O", 0.1087, 0.6894, 0.7286], ["Zr", 0.5031, 0.4197, 0.5585], ["O", 0.1123, 0.5718, 0.5991], ["Zr", 0.6121, 0.8524, 0.8474], ["O", 0.1737, 0.3313, 0.597], ["Zr", 0.8392, 0.2345, 0.6658], ["Zr", 0.1467, 0.3535, 0.7229], ["Zr", 0.6539, 0.1477, 0.9106], ["O", 0.632, 0.9576, 0.5901], ["O", 0.1843, 0.25, 0.4922], ["O", 0.154, 0.7687, 0.8776], ["N", 0.3114, 0.8277, 0.7114], ["Zr", 0.2917, 0.6433, 0.7183], ["O", 0.6414, 0.6825, 0.8224], ["N", 0.3042, 0.6812, 0.7866], ["O", 0.4814, 0.6103, 0.7254], ["Zr", 0.4216, 0.1448, 0.8492], ["N", 0.6974, 0.3582, 0.6754], ["O", 0.3619, 0.6424, 0.6487], ["O", 0.5165, 0.5405, 0.8879], ["Zr", 0.7518, 0.5464, 0.7997], ["O", 0.8065, 0.0732, 0.5448], ["O", 0.7399, 0.1591, 0.7658], ["N", 0.4954, 0.1736, 0.7888], ["N", 0.7163, 0.091, 0.6732], ["Zr", 0.3048, 0.8704, 0.8873], ["O", 0.5965, 0.1913, 0.9708]]}, "structure_after_r2scan": {"lattice_angstrom": [[11.106, 0.0, 0.0], [0.0, 11.106, 0.0], [0.0, 0.0, 30.672]], "sites_fractional": [["Si", 0.9667, 0.9743, 0.4619], ["Ge", 0.2591, 0.2848, 0.4434], ["Si", 0.965, 0.477, 0.4611], ["Ge", 0.2639, 0.7813, 0.4406], ["Si", 0.4234, 0.9833, 0.4837], ["Ge", 0.7451, 0.2919, 0.4541], ["Si", 0.4783, 0.4789, 0.4506], ["Ge", 0.7607, 0.7899, 0.4419], ["Si", 0.1024, 0.3858, 0.4065], ["Ge", 0.3809, 0.1131, 0.4168], ["Si", 0.0977, 0.8776, 0.4082], ["Ge", 0.3858, 0.6311, 0.4061], ["Si", 0.6104, 0.3777, 0.4032], ["Ge", 0.877, 0.1339, 0.4163], ["Si", 0.5989, 0.8936, 0.4068], ["Ge", 0.8829, 0.6294, 0.4103], ["Si", 0.9979, 0.2467, 0.3631], ["Ge", 0.2462, 0.9997, 0.366], ["Si", 0.0003, 0.7459, 0.3606], ["Ge", 0.2436, 0.5054, 0.363], ["Si", 0.4966, 0.2383, 0.3632], ["Ge", 0.7462, 0.0056, 0.3648], ["Si", 0.5103, 0.7546, 0.3601], ["Ge", 0.7487, 0.5039, 0.3631], ["Si", 0.1223, 0.125, 0.3168], ["Ge", 0.3778, 0.375, 0.3168], ["Si", 0.1223, 0.625, 0.3168], ["Ge", 0.3778, 0.875, 0.3168], ["Si", 0.6223, 0.125, 0.3168], ["Ge", 0.8778, 0.375, 0.3168], ["Si", 0.6223, 0.625, 0.3168], ["Ge", 0.8778, 0.875, 0.3168], ["Si", 0.0027, 0.0, 0.2716], ["Ge", 0.2472, 0.25, 0.2716], ["Si", 0.0027, 0.5, 0.2716], ["Ge", 0.2472, 0.75, 0.2716], ["Si", 0.5027, 0.0, 0.2716], ["Ge", 0.7472, 0.25, 0.2716], ["Si", 0.5027, 0.5, 0.2716], ["Ge", 0.7472, 0.75, 0.2716], ["Si", 0.1223, 0.375, 0.2263], ["Ge", 0.3778, 0.125, 0.2263], ["Si", 0.1223, 0.875, 0.2263], ["Ge", 0.3778, 0.625, 0.2263], ["Si", 0.6223, 0.375, 0.2263], ["Ge", 0.8778, 0.125, 0.2263], ["Si", 0.6223, 0.875, 0.2263], ["Ge", 0.8778, 0.625, 0.2263], ["Si", 0.0027, 0.25, 0.181], ["Ge", 0.2472, 0.0, 0.181], ["Si", 0.0027, 0.75, 0.181], ["Ge", 0.2472, 0.5, 0.181], ["Si", 0.5027, 0.25, 0.181], ["Ge", 0.7472, 0.0, 0.181], ["Si", 0.5027, 0.75, 0.181], ["Ge", 0.7472, 0.5, 0.181], ["Si", 0.1223, 0.125, 0.1358], ["Ge", 0.3778, 0.375, 0.1358], ["Si", 0.1223, 0.625, 0.1358], ["Ge", 0.3778, 0.875, 0.1358], ["Si", 0.6223, 0.125, 0.1358], ["Ge", 0.8778, 0.375, 0.1358], ["Si", 0.6223, 0.625, 0.1358], ["Ge", 0.8778, 0.875, 0.1358], ["Si", 0.0001, 0.004, 0.0909], ["Ge", 0.2497, 0.2449, 0.0896], ["Si", 0.0065, 0.4999, 0.0888], ["Ge", 0.2477, 0.7505, 0.0898], ["Si", 0.5044, 0.0001, 0.0887], ["Ge", 0.7485, 0.2474, 0.0905], ["Si", 0.4992, 0.5046, 0.0919], ["Ge", 0.7523, 0.7442, 0.0884], ["Si", 0.1271, 0.3727, 0.0437], ["Ge", 0.3797, 0.1215, 0.0421], ["Si", 0.1239, 0.8829, 0.0472], ["Ge", 0.3716, 0.6205, 0.0422], ["Si", 0.6149, 0.373, 0.0502], ["Ge", 0.8778, 0.1267, 0.0425], ["Si", 0.6353, 0.884, 0.0422], ["Ge", 0.8863, 0.6217, 0.04], ["Si", 0.0214, 0.234, 0.9995], ["Ge", 0.2266, 0.0184, 0.9961], ["Si", 0.9958, 0.7774, 0.0011], ["Ge", 0.282, 0.4571, 0.9951], ["Si", 0.4939, 0.2656, 0.0019], ["Ge", 0.7901, 0.9751, 0.9927], ["Si", 0.5418, 0.7185, 0.0126], ["Ge", 0.7236, 0.5057, 0.0036], ["Zr", 0.2485, 0.2084, 0.5464], ["O", 0.1071, 0.8601, 0.7899], ["Zr", 0.6615, 0.6025, 0.9126], ["O", 0.4314, 0.0941, 0.6191], ["Zr", 0.1416, 0.0892, 0.8114], ["O", 0.9623, 0.2712, 0.5436], ["O", 0.9437, 0.1102, 0.6269], ["N", 0.3216, 0.8629, 0.4864], ["O", 0.0443, 0.5026, 0.5052], ["Zr", 0.6168, 0.715, 0.7034], ["N", 0.4641, 0.0539, 0.7042], ["O", 0.6645, 0.7756, 0.9002], ["O", 0.7376, 0.4453, 0.9485], ["O", 0.1829, 0.002, 0.6655], ["O", 0.5325, 0.8323, 0.6534], ["O", 0.642, 0.2102, 0.5955], ["O", 0.4314, 0.7751, 0.8555], ["N", 0.8465, 0.8919, 0.4791], ["O", 0.7305, 0.9343, 0.8055], ["N", 0.5734, 0.4704, 0.7955], ["O", 0.3522, 0.8541, 0.5931], ["Zr", 0.1053, 0.1993, 0.9099], ["Zr", 0.2345, 0.9176, 0.547], ["Zr", 0.6064, 0.3114, 0.7676], ["N", 0.2585, 0.4719, 0.6885], ["Zr", 0.12, 0.1601, 0.6406], ["O", 0.0673, 0.0446, 0.8812], ["Zr", 0.9757, 0.7199, 0.607], ["N", 0.2581, 0.9471, 0.9438], ["N", 0.4004, 0.3572, 0.974], ["O", 0.9235, 0.8431, 0.8637], ["O", 0.7483, 0.0289, 0.9408], ["O", 0.9982, 0.273, 0.6904], ["N", 0.3506, 0.0598, 0.5265], ["O", 0.4255, 0.2665, 0.5497], ["O", 0.0257, 0.798, 0.6612], ["O", 0.2235, 0.0257, 0.7542], ["O", 0.0789, 0.5529, 0.8494], ["O", 0.9163, 0.5758, 0.659], ["O", 0.9297, 0.8798, 0.731], ["N", 0.1537, 0.0766, 0.581], ["O", 0.0518, 0.0023, 0.5045], ["O", 0.7787, 0.5266, 0.8669], ["N", 0.6715, 0.4514, 0.5711], ["O", 0.432, 0.3953, 0.6238], ["Zr", 0.4779, 0.7166, 0.6009], ["Zr", 0.3726, 0.9455, 0.6605], ["N", 0.825, 0.427, 0.4819], ["O", 0.965, 0.2865, 0.9526], ["Zr", 0.0207, 0.8885, 0.9136], ["N", 0.1239, 0.1393, 0.9763], ["O", 0.3666, 0.3948, 0.4671], ["Zr", 0.6173, 0.0221, 0.7519], ["O", 0.9628, 0.5292, 0.9305], ["Zr", 0.7315, 0.5639, 0.5225], ["Zr", 0.4831, 0.4632, 0.6813], ["Zr", 0.8732, 0.3909, 0.9044], ["O", 0.6302, 0.7219, 0.5671], ["Zr", 0.4457, 0.5918, 0.8233], ["Zr", 0.1114, 0.6021, 0.9131], ["O", 0.2358, 0.23, 0.6869], ["Zr", 0.5521, 0.1909, 0.6595], ["O", 0.5538, 0.5086, 0.496], ["Zr", 0.7068, 0.8828, 0.5331], ["O", 0.6724, 0.8826, 0.7168], ["O", 0.5394, 0.0229, 0.876], ["O", 0.8743, 0.5839, 0.5694], ["O", 0.0741, 0.8383, 0.5694], ["Zr", 0.97, 0.0089, 0.5675], ["Zr", 0.1153, 0.8894, 0.7136], ["Zr", 0.3263, 0.873, 0.7827], ["Zr", 0.1641, 0.3853, 0.8283], ["N", 0.2918, 0.9958, 0.8378], ["N", 0.6274, 0.6313, 0.9815], ["Zr", 0.3798, 0.4023, 0.9031], ["N", 0.5635, 0.9728, 0.5069], ["O", 0.3894, 0.571, 0.5701], ["Zr", 0.7571, 0.5024, 0.6322], ["Zr", 0.9053, 0.8865, 0.7998], ["N", 0.2528, 0.2447, 0.873], ["Zr", 0.5235, 0.0973, 0.5589], ["O", 0.5942, 0.5948, 0.6487], ["O", 0.4987, 0.2612, 0.8905], ["O", 0.8691, 0.3563, 0.611], ["N", 0.32, 0.4742, 0.8438], ["N", 0.0054, 0.3018, 0.8589], ["O", 0.9598, 0.0692, 0.8008], ["Zr", 0.7819, 0.2534, 0.5527], ["Zr", 0.9097, 0.6981, 0.7106], ["O", 0.8505, 0.8724, 0.5923], ["Zr", 0.7168, 0.9237, 0.645], ["O", 0.5026, 0.907, 0.7849], ["O", 0.6977, 0.7231, 0.4918], ["Zr", 0.856, 0.2267, 0.8194], ["N", 0.4842, 0.302, 0.7136], ["N", 0.9122, 0.8793, 0.9726], ["N", 0.193, 0.2536, 0.7773], ["O", 0.7465, 0.6164, 0.7325], ["O", 0.8006, 0.3788, 0.7864], ["O", 0.1126, 0.4864, 0.77], ["Zr", 0.0106, 0.4331, 0.565], ["Zr", 0.1047, 0.6655, 0.799], ["Zr", 0.2627, 0.5032, 0.6212], ["O", 0.6634, 0.2437, 0.5033], ["O", 0.915, 0.6915, 0.7851], ["O", 0.0787, 0.7372, 0.9585], ["O", 0.7742, 0.7527, 0.6624], ["N", 0.2401, 0.4989, 0.9389], ["N", 0.7652, 0.2424, 0.8746], ["Zr", 0.353, 0.1765, 0.7387], ["O", 0.0992, 0.6911, 0.7274], ["Zr", 0.4968, 0.4264, 0.557], ["O", 0.1075, 0.5783, 0.5981], ["Zr", 0.6041, 0.8531, 0.8469], ["O", 0.168, 0.3383, 0.5954], ["Zr", 0.8311, 0.24, 0.6641], ["Zr", 0.1363, 0.3586, 0.7224], ["Zr", 0.6441, 0.1485, 0.9122], ["O", 0.6275, 0.9632, 0.5902], ["O", 0.1782, 0.2532, 0.4923], ["O", 0.1545, 0.7736, 0.8797], ["N", 0.2998, 0.8341, 0.7113], ["Zr", 0.2855, 0.648, 0.7171], ["O", 0.6288, 0.6928, 0.8156], ["N", 0.2966, 0.6854, 0.7857], ["O", 0.4738, 0.6107, 0.7246], ["Zr", 0.4124, 0.1452, 0.8503], ["N", 0.6893, 0.3642, 0.6726], ["O", 0.3556, 0.6458, 0.6487], ["O", 0.506, 0.5435, 0.8904], ["Zr", 0.7416, 0.552, 0.8006], ["O", 0.8102, 0.0708, 0.5448], ["O", 0.7251, 0.1619, 0.7712], ["N", 0.4803, 0.1793, 0.7898], ["N", 0.7084, 0.0967, 0.6752], ["Zr", 0.3034, 0.8736, 0.8891], ["O", 0.5904, 0.1951, 0.972]]}, "definitions": "The barrier for holes is the channel's valence edge less the insulator's, and that for electrons is the insulator's conduction edge less the channel's. By our own rule, the glass's valence edge passes over one filled level for every 20 anions, which in oxides usually puts it 0.2 to 0.7 eV under the highest, and with nitrogen can put it further. Its conduction edge passes over up to as many empty levels that are spread over fewer than ten atoms.", "run_times": ["r²SCAN and HSE06 on the channel's crystal in our DFT code (8 atoms): 40 s on 16 vCPUs (AMD EPYC).", "melt, quench and vibrations of the glass with PET-MAD, 6 runs (104 atoms): 971 to 1,063 s each on 4 vCPUs (Intel Xeon).", "r²SCAN relaxation of the glass in our DFT code, 6 runs (104 atoms): 170 to 737 s each on 16 vCPUs (AMD EPYC, Intel Xeon).", "levels of the glass in our DFT code, once with HSE06 and twice with dielectric-dependent PBE0, 6 runs (104 atoms): 196 to 288 s each on 16 vCPUs (AMD EPYC).", "melt and quench of the insulator on the channel with PET-MAD, 10 runs (225 atoms): 432 to 1,159 s each on 16 vCPUs (AMD EPYC, Intel Xeon).", "r²SCAN relaxation of the stack in our DFT code, 10 runs (225 atoms): 175 to 438 s each on 16 vCPUs (AMD EPYC, Intel Xeon)."]}